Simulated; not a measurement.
{"formula": "LiMg3(PO4)(P2O7)", "space_group": "Pnma", "property": "spin–orbit splittings at the band edges", "method": {"name": "r²SCAN with spin–orbit coupling", "program": "dft", "known_error": "In our tests on 11 semiconductors with no atom heavier than tellurium, r²SCAN's split-off energies were typically 5% under the measured ones (in Carrier and Wei, arXiv:cond-mat/0403409), while its gaps are usually too narrow, and its spin splittings have had only one test against measurement (Sakano et al., arXiv:1205.3005)."}, "notes": ["The bands, and so the gap, were made self-consistent with spin–orbit coupling, with no atom moved.", "The crystal has an inversion, which with time reversal keeps every level twofold, so no band's spins are split.", "The remaining notes are on the crystal's structure and ground state.", "The gap in r²SCAN is typically 20 to 30% too narrow, by our tests."], "structure": {"cell": {"a": 9.057, "b": 10.596, "c": 8.279}, "sites": [["Li", "4c", 0.1882, 0.25, 0.0233], ["Mg", "4a", 0, 0, 0], ["Mg", "8d", 0.0445, 0.0904, 0.3591], ["P", "4c", 0.3507, 0.25, 0.289], ["P", "8d", 0.2124, 0.1087, 0.7136], ["O", "4c", 0.1819, 0.25, 0.3083], ["O", "4c", 0.2607, 0.25, 0.6618], ["O", "4c", 0.391, 0.25, 0.1064], ["O", "8d", 0.076, 0.6319, 0.8563], ["O", "8d", 0.0997, 0.063, 0.5889], ["O", "8d", 0.1508, 0.1156, 0.8827], ["O", "8d", 0.1482, 0.5291, 0.2007]], "relaxed_in": "r²SCAN", "starting_structure": "a measured one from the Crystallography Open Database"}, "values": {"r²SCAN_gap_without_the_coupling_eV": 6.32, "r²SCAN_gap_with_the_coupling_eV": 6.32, "valence_top_at": "Γ", "conduction_bottom_at": "Γ", "valence_spin_splitting_meV": 0, "valence_spin_splitting_coefficient_α_eV_Å": 0, "conduction_spin_splitting_meV": 0, "conduction_spin_splitting_coefficient_α_eV_Å": 0}, "ground_state": {"method": "r²SCAN", "program": "dft", "energy_above_hull_meV_per_atom": 0, "magnetic_order": "none"}, "notes_on_the_results": {"notes": ["Without the coupling, neither edge is a threefold level that lies clear of the other bands, so no split-off energy is given."]}, "run_times": {"this_property": ["r²SCAN+SOC single point with band energies (72 atoms, 3×3×3 k-mesh, with a search for the band edges over many further k-points): 75 s on 16 vCPUs (AMD EPYC)."]}}